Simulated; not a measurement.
{"step": "NH3* + Cl* → NH2* + HCl*", "face": "NiSi₂(111)", "about": "Part of a network of reactions for the thermal atomic layer deposition of NiSi2 on itself. The slab was cut from the crystal at rev-vdW-DF2's lattice (a = 5.437 Å), and is 10.9 Å thick, with its lowest 50% of atoms held and Si outermost. In rev-vdW-DF2 it had the lowest surface energy of 18 endings of 9 low-index faces that aren't polar, each in its smallest cell, at chemical potentials midway between those of the film's equilibria with its two neighbouring solids. In rev-vdW-DF2's tests of this slab with Cl, CO and an adatom, a finer k-mesh than the energies' moved an energy of adsorption by up to 0.02 eV (2.5%), a wider cell (where the site was the same) by 0.009 eV (1.1%), and more held layers by 0.01 eV (1.2%), where the percentages are of those energies' mean size.", "method": "Plane-wave PAW DFT in our DFT code. rev-vdW-DF2 made the structures and vibrations, from starts that learned potentials proposed, and r²SCAN+rVV10, optB88-vdW and RPBE are single points on those structures. optB88-vdW is close kin to rev-vdW-DF2, so their agreement shows little, and RPBE has no dispersion, so it binds large fragments too weakly. A star marks what is adsorbed. Each fragment is alone in its cell on a clean face, where a film that grows is crowded and rough. Energies are electronic, with no zero-point energy unless they say so. The slab is Ni36Si72, with its lowest 54 atoms held, in a cell of 1.15 nm² by 27.5 Å, with a dipole correction. Its k-mesh is 2×2 shifted for structures and 3×3 shifted for energies, which are extrapolated from a Gaussian smearing of 0.2 eV. Each energy had a search for lower electronic states. rev-vdW-DF2's also tested for a magnet, and the other methods have spin only where it found one. Wavenumbers are with the slab held still, so by the reduced mass the stretch of a bond to one of its atoms is too low, by up to about half where that atom is much the lighter. Reactants and products are each at their lowest found, and apart, from runs that aren't among those timed here. Atoms count as bonded within 1.22 times the sum of their covalent radii plus 0.1 Å, and hollows of different stacking aren't told apart.", "search": "The learned potential PET-MAD began 18 scans and 40 guesses with the bonds half made, and refined the lowest, which it also tried at 24 other places. Another learned potential climbed from 32 copies of the lowest tops. DFT tried 3 of the lowest paths, and a lower one may exist. Moves between sites and conformers are taken to be faster than the step. One calculator jumped between all these structures, which is the likely cause of any warning on its trajectory's energy.", "known_errors": ["Against 15 barriers of small molecules on Ru, Rh, Ir and NiAl, derived from measurements (three are those of functionals that match molecular beams, one of them RPBE), the mean absolute error was 0.41 eV (46% of the mean size) in rev-vdW-DF2, 0.50 (55%) in r²SCAN+rVV10, 0.35 (39%) in optB88-vdW and 0.16 (18%) in RPBE. On average rev-vdW-DF2 put the 7 from the gas 0.56 eV (77%) too low, the 5 splittings on the surface 0.29 eV (31%) too low and the 3 recombinations 0.28 eV (22%) too high. In rev-vdW-DF2, 29 differences between them of over 0.2 eV (0.87 on average) were 58% off, and 86% had the right sign. So rev-vdW-DF2 missed our pass mark (0.2 eV and 25%, with differences under 50% off and 85% right in sign). RPBE met it. Trends between faces are barely tested. No measured case had a halogen, a precursor or a large ligand, or was on Mo or a silicide.", "A random 162 steps were searched again on PET-MAD alone, about three times as hard and from another seed. In rev-vdW-DF2 its top was over 0.1 eV lower (about 14% of a typical barrier) in 24, and that much higher in 11. Only 10 of the lower ones were converged saddles that lead to the products, and those were at most 0.5 eV lower.", "As a test of the program alone, VASP made r²SCAN+rVV10 single points on the same structures for 1099 steps of smaller fragments without spin. Its barriers differed from our DFT code's by a mean 0.004 eV (0.6% of their mean size), and by at most 0.03."], "outcome": "The top is a saddle that was converged on DFT's forces, with a negative curvature along its mode. DFT relaxations from its two sides gave the structures before and after it. Those could stop at 0.05 eV/Å, so either may be a shelf and no true minimum.", "top_above_the_reactants_eV": {"rev-vdW-DF2": 1.08, "r²SCAN+rVV10": 1.21, "optB88-vdW": 1.03, "RPBE": 0.96, "range": "0.25 eV, 23% of their mean size (0.18 eV without RPBE)"}, "reaction_energy_eV": {"rev-vdW-DF2": 1.11, "r²SCAN+rVV10": 1.26, "optB88-vdW": 1.07, "RPBE": 0.97, "range": "0.29 eV, 26% of their mean size (0.19 eV without RPBE)", "signs": "agree"}, "rates": {"about": "By transition-state theory, at kT/h over the highest in free energy of the top and the two sides, with no tunnelling, diffusion or count of equivalent paths. Where two fragments meet, a constant is per site, and is to be multiplied by both coverages. The adsorbate's atoms vibrate harmonically on a rigid slab, with imaginary modes and those under 50 cm⁻¹ raised to that, which understates the entropy of what is loosely bound.", "°C": [200, 300, 400], "forward": {"rev-vdW-DF2_zero_point_change_to_the_top_eV": -0.2, "rev-vdW-DF2_prefactor_over_the_top_at_300_°C_per_s": "1.0e+14", "log10_rate_constant_per_s": {"rev-vdW-DF2": [4.3, 6.2, 7.6], "r²SCAN+rVV10": [2.7, 4.9, 6.5], "optB88-vdW": [4.7, 6.6, 7.9], "RPBE": [5.7, 7.3, 8.4], "range": [3.0, 2.4, 1.9], "range_without_RPBE": [2.0, 1.7, 1.4]}}, "backward": {"rev-vdW-DF2_zero_point_change_to_the_top_eV": -0.01, "rev-vdW-DF2_prefactor_over_the_top_at_300_°C_per_s": "6.1e+12", "log10_rate_constant_per_s": {"rev-vdW-DF2": [13.0, 13.1, 13.1], "r²SCAN+rVV10": [13.0, 13.1, 13.1], "optB88-vdW": [13.0, 13.1, 13.1], "RPBE": [13.0, 13.0, 12.9], "range": [0.0, 0.1, 0.2], "range_without_RPBE": [0.0, 0.0, 0.0]}}}, "in_rev-vdW-DF2": {"apart": {"NH3*": "N to 1 Si", "Cl*": "Cl to 1 Si", "HCl*": "no bond to the slab", "NH2*": "N to 1 Si"}, "along_the_path": {"before": {"eV_against_the_top_on_the_structures_mesh": -1.25, "parting_N1–H2_Å": 1.04, "forming_H2–Cl5_Å": 2.39, "bonded": "N to 1 Si; Cl to 1 Si"}, "top": {"eV_against_the_top_on_the_structures_mesh": 0.0, "parting_N1–H2_Å": 2.76, "forming_H2–Cl5_Å": 1.31, "bonded": "N to 1 Si"}, "after": {"eV_against_the_top_on_the_structures_mesh": -0.01, "parting_N1–H2_Å": 3.15, "forming_H2–Cl5_Å": 1.31, "bonded": "N to 1 Si"}}, "at_the_top": {"bonds_to_the_slab_Å": {"N1–Si(s)": [1.72]}, "own_bonds_Å": {"N1–H3": 1.02, "N1–H4": 1.02, "H2–Cl5": 1.31}, "bader_charge_e": -0.77, "bader_charges_e": {"N1": -1.5, "H2": 0.27, "H3": 0.39, "H4": 0.39, "Cl5": -0.33}, "work_function_eV": {"clean": 4.74, "with_it": 4.75}, "largest_move_of_a_slab_atom_Å": 0.07, "wavenumbers_cm-1": "221i 23 27 57 74 132 142 253 292 654 718 1493 2650 3440 3546", "structure_Å": "N1 0.00 0.00 1.78; H2 -2.40 1.28 2.24; H3 0.34 0.76 2.36; H4 -0.24 -0.83 2.31; Cl5 -2.80 1.76 3.39; Si(s) 0.03 0.03 0.06"}}, "notes": ["In rev-vdW-DF2, r²SCAN+rVV10, optB88-vdW the top lies below the reactants or the products, so the barrier is only the rise to the higher of those."], "notes_on_the_results": {"doubts": ["The minimum just before the top, with the reactants side by side, lies 0.16 eV below them apart, so the barrier from there is that much higher."]}, "run_times": ["a search for a fragment's poses with the learned potential PET-MAD (112 atoms): 342 s on 16 vCPUs (AMD EPYC).", "a search for a step's saddles with the learned potential PET-MAD (113 atoms): 1,870 s on 16 vCPUs (AMD EPYC).", "rev-vdW-DF2 search for a saddle and its ends in our DFT code, with the learned potential PET-MAD choosing the steps (113 atoms): 696 s on 16 vCPUs (AMD EPYC).", "rev-vdW-DF2 relaxation of a slab in our DFT code (108 atoms): 33 s on 16 vCPUs (AMD EPYC).", "rev-vdW-DF2 single point on a slab in our DFT code, with a search for lower electronic states, 3 runs (108 to 113 atoms): 26 to 305 s each on 16 vCPUs (AMD EPYC).", "r²SCAN+rVV10 single point on a slab in our DFT code, with a search for lower electronic states, 2 runs (108 to 113 atoms): 128 to 166 s each on 16 vCPUs (AMD EPYC).", "optB88-vdW single point on a slab in our DFT code, with a search for lower electronic states, 2 runs (108 to 113 atoms): 47 to 64 s each on 16 vCPUs (AMD EPYC).", "RPBE single point on a slab in our DFT code, with a search for lower electronic states, 2 runs (108 to 113 atoms): 45 to 64 s each on 16 vCPUs (AMD EPYC).", "searches for saddles and their ends with a learned potential, and not DFT (113 atoms): 27 s on one shared H100.", "rev-vdW-DF2 force constants of an adsorbate by finite differences in our DFT code (113 atoms): 387 s on 16 vCPUs (AMD EPYC)."]}